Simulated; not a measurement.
{"formula": "YPtSi", "space_group": "P-6m2", "property": "electric field gradients and quadrupole couplings", "method": {"name": "r²SCAN", "program": "dft", "known_error": "These runs use's own PAW data, which differ from the ground state's."}, "notes": ["The gradients are for atoms at rest. Vzz is the tensor's principal value of largest size.", "Spin–orbit coupling is left out, which can move the gradients at and beside Pt. In our tests it moved some heavy elements' by next to nothing, and Bi's in Bi₂Se₃ by over half.", "We haven't compared a gradient at Pt with measurement, so the known error doesn't cover it."], "caution": "Some of these results are doubtful; see the notes after them.", "structure": {"cell": {"a": 4.147, "c": 4.016}, "sites": [["Y", "1a", 0, 0, 0], ["Pt", "1d", "1/3", "2/3", 0.5], ["Si", "1f", "2/3", "1/3", 0.5]], "relaxed_in": "r²SCAN", "starting_structure": "a calculated one from the Alexandria database"}, "values": {"sites": {"Y": {"Vzz_1e21_V_per_m2": -2.69, "asymmetry": 0.0}, "Pt": {"Vzz_1e21_V_per_m2": 29.7, "asymmetry": 0.0, "Vzz_axis": "along c"}, "Si": {"Vzz_1e21_V_per_m2": 2.39, "asymmetry": 0.0}}}, "ground_state": {"method": "r²SCAN", "program": "dft", "energy_above_hull_meV_per_atom": 44, "magnetic_order": "none"}, "notes_on_the_results": {"notes": ["By Löwdin's projections in the DFT code, Pt's d orbitals hold 9.00 electrons, and dxy + dx²−y² − (dxz + dyz)/2 − dz² is −0.12, with z along the axis of Vzz. These counts move charge from anions to cations, so they compare only between sites with like neighbours, and to about 0.03 electron. A positive imbalance makes Vzz more positive, but uneven p orbitals, which aren't counted, often outweigh it.", "The gradient at Pt is what is left of large parts that cancel.", "At Y and Si, a coarser mesh of k-points may change the gradient by up to a quarter, or by 0.04 × 10²¹ V/m² where it is small.", "The remaining notes are on the crystal's structure and ground state.", "The crystal lies 44 meV per atom above another structure of this formula, one built by analogy with a form of YPdSi, in space group Pmmn.", "Another structure of this formula, one from the Materials Project in space group Pnma, lies 36 meV per atom below the crystal."]}, "run_times": {"this_property": ["r²SCAN single point with electric field gradients (3 atoms, 20,412 k-points): 1.8 min on 4 vCPUs (Intel Xeon).", "r²SCAN single point with electric field gradients on a coarser k-mesh as a check (3 atoms, 20×20×20 k-mesh): 64 s on 4 vCPUs (Intel Xeon).", "r²SCAN single point (3 atoms, 4,352 k-points): 22 s on 4 vCPUs (Intel Xeon).", "Together these used 13 vCPU-minutes."]}}